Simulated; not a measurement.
{"formula": "C8H4Cu3N7", "space_group": "C2/c", "property": "Bader charges", "method": {"name": "r²SCAN+rVV10, with Bader's analysis of the density", "program": "our DFT code", "known_error": "In our tests on over 100 crystals, our DFT code's and VASP's mean charges of an element differed by 0.01 e in the median, and by about 0.3 e at most, in perchlorates, where our DFT code's match a calculation with all the electrons."}, "notes": ["Sites are numbered by element in the order of the structure's list, and are given only where an element's atoms differ by 0.05 e or more.", "A Bader charge is not an oxidation state: in a salt it's usually smaller, and in an alloy it also counts how the atoms share the space.", "Our own script averages the atoms' charges, and gives any maximum of the density on a bond between two like atoms of a non-metal or metalloid to those atoms.", "The remaining notes are on the crystal's structure and ground state.", "The gap in r²SCAN+rVV10 is typically 20 to 30% too narrow, by our tests."], "caution": "The crystal's structure or ground state is in some doubt; see the notes after the results.", "values": {"mean_charges_e": {"Cu": 0.73, "C": 0.43, "N": -0.87, "H": 0.11}, "charges_of_unlike_sites_e": {"Cu1": 0.64, "Cu2": 0.78, "C1": 0.02, "C2": 1.03, "C3": 0.52, "C4": -0.01, "C5": 0.67, "N1": -1.32, "N2": -0.18, "N3": -0.74, "N4": -1.45}, "mean_basin_volumes_Å3": {"Cu": 12.7, "C": 9.8, "N": 13.6, "H": 5.3}}, "structure": {"cell": {"a": 12.019, "b": 11.785, "c": 8.58, "beta": 128.43}, "sites": [["Cu", "4e", 0, 0.0535, 0.25], ["Cu", "8f", 0.1824, 0.0973, 0.9064], ["C", "4e", 0, 0.4594, 0.25], ["C", "4e", 0, 0.5831, 0.25], ["C", "8f", 0.0729, 0.2814, 0.4211], ["C", "8f", 0.0759, 0.3986, 0.4276], ["C", "8f", 0.1495, 0.0145, 0.5367], ["N", "4e", 0, 0.2225, 0.25], ["N", "8f", 0.0688, 0.2451, 0.8232], ["N", "8f", 0.1148, 0.3519, 0.8735], ["N", "8f", 0.1767, 0.0543, 0.6827], ["H", "8f", 0.1308, 0.2317, 0.5566], ["H", "8f", 0.1372, 0.4415, 0.5699]], "relaxed_in": "r²SCAN+rVV10", "starting_structure": "a measured one from the Crystallography Open Database"}, "ground_state": {"method": "r²SCAN+rVV10", "program": "our DFT code", "energy_above_hull_meV_per_atom": 265, "magnetic_order": "none"}, "notes_on_the_results": {"notes": ["The remaining notes are on the crystal's structure and ground state.", "Its volume ends 6% smaller than in the measured structure from which it began."]}, "run_times": {"this_property": ["Our DFT code, r²SCAN+rVV10 single point with Bader charges (44 atoms, 105 k-points): 43 s on 16 vCPUs (AMD EPYC)."]}}